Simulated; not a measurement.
{"material": "amorphous Ga₀.₆Ba₀.₄O₁.₃ on 4H-SiC", "family": "amorphous insulators on GaN and silicon carbide", "design": {"channel": "4H-SiC", "host": "Ga", "guest": "Ba", "share": 0.4, "nitrogen": 0}, "what": "one periodic stack of amorphous Ga₀.₆Ba₀.₄O₁.₃ and 4H-SiC(0001), with two interfaces", "formula": "Ba17Ga26C120H24O68Si120", "method": "Quenched from the melt with the learned potential PET-MAD, and partly relaxed in r²SCAN with the channel's inner planes held. The barriers use this stack's line-up, HSE06 edges for the channel, and dielectric-dependent PBE0 edges for the vibrating glass. The channel is two mirrored halves, whose backs are capped with hydrogen and face each other across a gap.", "check_against_measurements": {"summary": "Barriers for holes were compared with 18 photoemission values from three groups, mostly of simple oxides on GaN. A change of insulator within one group's values was 0.63 eV off, against 1.03 eV for predicting no change, but among the metal oxides alone it was hardly better than predicting no change. Barriers for electrons failed the same check (1.6 eV off, no better than no change), and oxynitrides, the interface's own dipole and the other properties are unchecked.", "properties": {"barrier for holes": {"bar": "missed, with an error in a change of 0.63 eV, where 0.5 was allowed and predicting no change gives 1.03", "least_change_taken_as_resolved": "0.65 eV"}}, "failed": {"barrier for electrons": "an error in a change of 1.63 eV, against a bar of 0.50 and 1.60 for predicting no change"}}, "known_limit": "Against 12 measured cases on GaN and SiC, ten of this method's conduction edges were within about 0.8 eV, as often high as low. MgO's was about 3 eV too low, and that of an oxide of Al and Ti 1.5 eV too high. So a change in the barrier for electrons between insulators was no better than predicting none.", "caveats": ["By our own rule, a cell is partly crystallised if its cations' strongest Bragg peak is over half a perfect crystal's. Glassy ones have 0.15 to 0.4 of it, and some lie between.", "The hybrid's gaps of these glasses can miss those of real films by about 2 eV either way. Silica's is 9.9 eV against a measured 8.9 (Afanas'ev and Stesmans, 2000), and MgO's barriers on GaN are 2.3 eV for holes and 0.1 for electrons, against a measured 1.2 and 2.8 (Supardan and colleagues, 2019)."], "quench_ps": 13.8, "partly_crystallised": false, "strongest_bragg_peak_of_the_cations": 0.162, "barriers_ev": {"electrons": -0.059, "holes": 2.102}, "r2scan_gap_at_one_k_point_ev": 2.542, "largest_force_left_ev_angstrom": 0.104, "structure_from_learned_potential": {"lattice_angstrom": [[9.228, 5.328, 0.0], [-9.228, 5.328, 0.0], [0.0, 0.0, 47.586]], "sites_fractional": [["Si", 0.0033, 0.503, 0.5747], ["Si", 0.1665, 0.8375, 0.576], ["Si", 0.0004, 0.0048, 0.5762], ["Si", 0.1665, 0.3387, 0.5754], ["Si", 0.3361, 0.6702, 0.574], ["Si", 0.3338, 0.1739, 0.578], ["Si", 0.5009, 0.5052, 0.5764], ["Si", 0.6684, 0.8375, 0.5753], ["Si", 0.4963, 0.9985, 0.5767], ["Si", 0.6675, 0.3371, 0.5753], ["Si", 0.836, 0.6709, 0.5767], ["Si", 0.8317, 0.1719, 0.5752], ["C", 0.168, 0.6708, 0.5623], ["C", 0.3332, 0.0053, 0.5637], ["C", 0.1673, 0.1707, 0.5634], ["C", 0.3345, 0.503, 0.562], ["C", 0.5016, 0.8367, 0.5622], ["C", 0.5004, 0.3374, 0.5633], ["C", 0.6688, 0.67, 0.5633], ["C", 0.8345, 0.0049, 0.5624], ["C", 0.6628, 0.1672, 0.563], ["C", 0.8359, 0.504, 0.5626], ["C", 0.0004, 0.8375, 0.5632], ["C", 0.9995, 0.3361, 0.5621], ["Si", 0.1667, 0.6674, 0.5227], ["Si", 0.3334, 0.0014, 0.5236], ["Si", 0.1669, 0.1672, 0.5234], ["Si", 0.3337, 0.5003, 0.5227], ["Si", 0.5004, 0.8341, 0.5228], ["Si", 0.4996, 0.3337, 0.5234], ["Si", 0.667, 0.667, 0.5233], ["Si", 0.8337, 0.0008, 0.5229], ["Si", 0.6654, 0.1663, 0.5231], ["Si", 0.8337, 0.5008, 0.5229], ["Si", 1.0, 0.834, 0.5233], ["Si", 0.9999, 0.3336, 0.5227], ["C", 0.1667, 0.5, 0.5099], ["C", 0.3333, 0.8333, 0.5099], ["C", 0.1667, 1.0, 0.5099], ["C", 0.3333, 0.3333, 0.5099], ["C", 0.5, 0.6667, 0.5099], ["C", 0.5, 0.1667, 0.5099], ["C", 0.6667, 0.5, 0.5099], ["C", 0.8333, 0.8333, 0.5099], ["C", 0.6667, 1.0, 0.5099], ["C", 0.8333, 0.3333, 0.5099], ["C", 0.0, 0.6667, 0.5099], ["C", 0.0, 0.1667, 0.5099], ["Si", 0.1667, 0.5, 0.4701], ["Si", 0.3333, 0.8333, 0.4701], ["Si", 0.1667, 1.0, 0.4701], ["Si", 0.3333, 0.3333, 0.4701], ["Si", 0.5, 0.6667, 0.4701], ["Si", 0.5, 0.1667, 0.4701], ["Si", 0.6667, 0.5, 0.4701], ["Si", 0.8333, 0.8333, 0.4701], ["Si", 0.6667, 1.0, 0.4701], ["Si", 0.8333, 0.3333, 0.4701], ["Si", 0.0, 0.6667, 0.4701], ["Si", 0.0, 0.1667, 0.4701], ["C", 0.1667, 0.6667, 0.4568], ["C", 0.3333, 0.0, 0.4568], ["C", 0.1667, 0.1667, 0.4568], ["C", 0.3333, 0.5, 0.4568], ["C", 0.5, 0.8333, 0.4568], ["C", 0.5, 0.3333, 0.4568], ["C", 0.6667, 0.6667, 0.4568], ["C", 0.8333, 0.0, 0.4568], ["C", 0.6667, 0.1667, 0.4568], ["C", 0.8333, 0.5, 0.4568], ["C", 0.0, 0.8333, 0.4568], ["C", 0.0, 0.3333, 0.4568], ["Si", 0.1667, 0.6667, 0.4171], ["Si", 0.3333, 0.0, 0.4171], ["Si", 0.1667, 0.1667, 0.4171], ["Si", 0.3333, 0.5, 0.4171], ["Si", 0.5, 0.8333, 0.4171], ["Si", 0.5, 0.3333, 0.4171], ["Si", 0.6667, 0.6667, 0.4171], ["Si", 0.8333, 0.0, 0.4171], ["Si", 0.6667, 0.1667, 0.4171], ["Si", 0.8333, 0.5, 0.4171], ["Si", 0.0, 0.8333, 0.4171], ["Si", 0.0, 0.3333, 0.4171], ["C", 1.0, 0.5, 0.404], ["C", 0.1667, 0.8333, 0.404], ["C", 0.0, 0.0, 0.404], ["C", 0.1667, 0.3333, 0.404], ["C", 0.3333, 0.6667, 0.404], ["C", 0.3333, 0.1667, 0.404], ["C", 0.5, 0.5, 0.404], ["C", 0.6667, 0.8333, 0.404], ["C", 0.5, 1.0, 0.404], ["C", 0.6667, 0.3333, 0.404], ["C", 0.8333, 0.6667, 0.404], ["C", 0.8333, 0.1667, 0.404], ["Si", 1.0, 0.5, 0.3642], ["Si", 0.1667, 0.8333, 0.3642], ["Si", 0.0, 0.0, 0.3642], ["Si", 0.1667, 0.3333, 0.3642], ["Si", 0.3333, 0.6667, 0.3642], ["Si", 0.3333, 0.1667, 0.3642], ["Si", 0.5, 0.5, 0.3642], ["Si", 0.6667, 0.8333, 0.3642], ["Si", 0.5, 1.0, 0.3642], ["Si", 0.6667, 0.3333, 0.3642], ["Si", 0.8333, 0.6667, 0.3642], ["Si", 0.8333, 0.1667, 0.3642], ["C", 0.1667, 0.6667, 0.351], ["C", 0.3333, 0.0, 0.351], ["C", 0.1667, 0.1667, 0.351], ["C", 0.3333, 0.5, 0.351], ["C", 0.5, 0.8333, 0.351], ["C", 0.5, 0.3333, 0.351], ["C", 0.6667, 0.6667, 0.351], ["C", 0.8333, 0.0, 0.351], ["C", 0.6667, 0.1667, 0.351], ["C", 0.8333, 0.5, 0.351], ["C", 0.0, 0.8333, 0.351], ["C", 0.0, 0.3333, 0.351], ["H", 0.1667, 0.6667, 0.3285], ["H", 0.3333, 0.0, 0.3285], ["H", 0.1667, 0.1667, 0.3285], ["H", 0.3333, 0.5, 0.3285], ["H", 0.5, 0.8333, 0.3285], ["H", 0.5, 0.3333, 0.3285], ["H", 0.6667, 0.6667, 0.3285], ["H", 0.8333, 0.0, 0.3285], ["H", 0.6667, 0.1667, 0.3285], ["H", 0.8333, 0.5, 0.3285], ["H", 0.0, 0.8333, 0.3285], ["H", 0.0, 0.3333, 0.3285], ["Si", 0.9977, 0.4995, 0.0002], ["Si", 0.165, 0.8304, 0.0008], ["Si", 0.9999, 0.0001, 0.9986], ["Si", 0.1651, 0.3336, 0.9997], ["Si", 0.3334, 0.6669, 0.0005], ["Si", 0.3341, 0.1646, 0.0003], ["Si", 0.4964, 0.4981, 0.9998], ["Si", 0.6669, 0.8322, 0.9997], ["Si", 0.5001, 0.9984, 0.0001], ["Si", 0.6658, 0.3315, 0.0016], ["Si", 0.8312, 0.6645, 0.9992], ["Si", 0.8328, 0.1655, 0.9999], ["C", 0.1654, 0.6649, 0.0136], ["C", 0.3329, 0.9979, 0.0136], ["C", 0.1664, 0.1664, 0.0121], ["C", 0.3319, 0.4989, 0.0132], ["C", 0.5007, 0.8327, 0.013], ["C", 0.4984, 0.3327, 0.0135], ["C", 0.6649, 0.6646, 0.0127], ["C", 0.8339, 0.9991, 0.013], ["C", 0.6662, 0.1647, 0.0133], ["C", 0.8329, 0.5002, 0.0135], ["C", 0.9977, 0.8323, 0.0122], ["C", 0.9986, 0.3327, 0.013], ["Si", 0.1664, 0.6663, 0.0531], ["Si", 0.3334, 0.9997, 0.0531], ["Si", 0.1664, 0.1666, 0.0525], ["Si", 0.3331, 0.4997, 0.0529], ["Si", 0.5002, 0.8333, 0.0528], ["Si", 0.4995, 0.3334, 0.0531], ["Si", 0.6664, 0.6663, 0.0526], ["Si", 0.8336, 0.9998, 0.0527], ["Si", 0.6666, 0.1661, 0.053], ["Si", 0.8336, 0.5004, 0.053], ["Si", 0.9991, 0.8331, 0.0525], ["Si", 0.9998, 0.3332, 0.0528], ["C", 0.1667, 0.5, 0.066], ["C", 0.3333, 0.8333, 0.066], ["C", 0.1667, 1.0, 0.066], ["C", 0.3333, 0.3333, 0.066], ["C", 0.5, 0.6667, 0.066], ["C", 0.5, 0.1667, 0.066], ["C", 0.6667, 0.5, 0.066], ["C", 0.8333, 0.8333, 0.066], ["C", 0.6667, 1.0, 0.066], ["C", 0.8333, 0.3333, 0.066], ["C", 0.0, 0.6667, 0.066], ["C", 0.0, 0.1667, 0.066], ["Si", 0.1667, 0.5, 0.1058], ["Si", 0.3333, 0.8333, 0.1058], ["Si", 0.1667, 1.0, 0.1058], ["Si", 0.3333, 0.3333, 0.1058], ["Si", 0.5, 0.6667, 0.1058], ["Si", 0.5, 0.1667, 0.1058], ["Si", 0.6667, 0.5, 0.1058], ["Si", 0.8333, 0.8333, 0.1058], ["Si", 0.6667, 1.0, 0.1058], ["Si", 0.8333, 0.3333, 0.1058], ["Si", 0.0, 0.6667, 0.1058], ["Si", 0.0, 0.1667, 0.1058], ["C", 0.1667, 0.6667, 0.1191], ["C", 0.3333, 0.0, 0.1191], ["C", 0.1667, 0.1667, 0.1191], ["C", 0.3333, 0.5, 0.1191], ["C", 0.5, 0.8333, 0.1191], ["C", 0.5, 0.3333, 0.1191], ["C", 0.6667, 0.6667, 0.1191], ["C", 0.8333, 0.0, 0.1191], ["C", 0.6667, 0.1667, 0.1191], ["C", 0.8333, 0.5, 0.1191], ["C", 0.0, 0.8333, 0.1191], ["C", 0.0, 0.3333, 0.1191], ["Si", 0.1667, 0.6667, 0.1587], ["Si", 0.3333, 0.0, 0.1587], ["Si", 0.1667, 0.1667, 0.1587], ["Si", 0.3333, 0.5, 0.1587], ["Si", 0.5, 0.8333, 0.1587], ["Si", 0.5, 0.3333, 0.1587], ["Si", 0.6667, 0.6667, 0.1587], ["Si", 0.8333, 0.0, 0.1587], ["Si", 0.6667, 0.1667, 0.1587], ["Si", 0.8333, 0.5, 0.1587], ["Si", 0.0, 0.8333, 0.1587], ["Si", 0.0, 0.3333, 0.1587], ["C", 1.0, 0.5, 0.1719], ["C", 0.1667, 0.8333, 0.1719], ["C", 0.0, 0.0, 0.1719], ["C", 0.1667, 0.3333, 0.1719], ["C", 0.3333, 0.6667, 0.1719], ["C", 0.3333, 0.1667, 0.1719], ["C", 0.5, 0.5, 0.1719], ["C", 0.6667, 0.8333, 0.1719], ["C", 0.5, 1.0, 0.1719], ["C", 0.6667, 0.3333, 0.1719], ["C", 0.8333, 0.6667, 0.1719], ["C", 0.8333, 0.1667, 0.1719], ["Si", 1.0, 0.5, 0.2116], ["Si", 0.1667, 0.8333, 0.2116], ["Si", 0.0, 0.0, 0.2116], ["Si", 0.1667, 0.3333, 0.2116], ["Si", 0.3333, 0.6667, 0.2116], ["Si", 0.3333, 0.1667, 0.2116], ["Si", 0.5, 0.5, 0.2116], ["Si", 0.6667, 0.8333, 0.2116], ["Si", 0.5, 1.0, 0.2116], ["Si", 0.6667, 0.3333, 0.2116], ["Si", 0.8333, 0.6667, 0.2116], ["Si", 0.8333, 0.1667, 0.2116], ["C", 0.1667, 0.6667, 0.2249], ["C", 0.3333, 0.0, 0.2249], ["C", 0.1667, 0.1667, 0.2249], ["C", 0.3333, 0.5, 0.2249], ["C", 0.5, 0.8333, 0.2249], ["C", 0.5, 0.3333, 0.2249], ["C", 0.6667, 0.6667, 0.2249], ["C", 0.8333, 0.0, 0.2249], ["C", 0.6667, 0.1667, 0.2249], ["C", 0.8333, 0.5, 0.2249], ["C", 0.0, 0.8333, 0.2249], ["C", 0.0, 0.3333, 0.2249], ["H", 0.1667, 0.6667, 0.2474], ["H", 0.3333, 0.0, 0.2474], ["H", 0.1667, 0.1667, 0.2474], ["H", 0.3333, 0.5, 0.2474], ["H", 0.5, 0.8333, 0.2474], ["H", 0.5, 0.3333, 0.2474], ["H", 0.6667, 0.6667, 0.2474], ["H", 0.8333, 0.0, 0.2474], ["H", 0.6667, 0.1667, 0.2474], ["H", 0.8333, 0.5, 0.2474], ["H", 0.0, 0.8333, 0.2474], ["H", 0.0, 0.3333, 0.2474], ["O", 0.6661, 0.3359, 0.9675], ["O", 0.5519, 0.904, 0.8714], ["O", 0.2865, 0.446, 0.6553], ["Ba", 0.461, 0.1162, 0.7802], ["Ga", 0.9481, 0.6193, 0.7871], ["Ga", 0.305, 0.8192, 0.6957], ["O", 0.8899, 0.6957, 0.8161], ["O", 0.2163, 0.6659, 0.6545], ["Ba", 0.4939, 0.7328, 0.9199], ["Ba", 0.9026, 0.4512, 0.7209], ["Ga", 0.3112, 0.8311, 0.631], ["O", 0.975, 0.2935, 0.6888], ["O", 0.3288, 0.6613, 0.9662], ["O", 0.5199, 0.9369, 0.7929], ["O", 0.4961, 0.5116, 0.6107], ["O", 0.2733, 0.6939, 0.826], ["O", 0.1634, 0.0429, 0.8323], ["O", 0.3356, 0.6752, 0.6087], ["O", 0.1208, 0.1509, 0.6807], ["Ga", 0.9257, 0.1001, 0.6885], ["Ga", 0.0185, 0.9926, 0.8609], ["O", 0.7907, 0.219, 0.8747], ["O", 0.6832, 0.3476, 0.6096], ["Ba", 0.5448, 0.7845, 0.8234], ["Ba", 0.6199, 0.9428, 0.7438], ["Ba", 0.5384, 0.7166, 0.6553], ["O", 0.0073, 0.5015, 0.6102], ["O", 0.6744, 0.8386, 0.9651], ["O", 0.6431, 0.4291, 0.7129], ["O", 0.829, 0.1571, 0.9654], ["O", 0.778, 0.9959, 0.9129], ["Ga", 0.5567, 0.4294, 0.8827], ["Ga", 0.9115, 0.6596, 0.8528], ["Ga", 0.833, 0.9994, 0.9489], ["Ba", 0.3595, 0.2173, 0.7127], ["O", 0.1693, 0.3545, 0.6095], ["O", 0.3368, 0.9573, 0.7251], ["O", 0.3346, 0.6308, 0.7652], ["Ga", 0.3743, 0.355, 0.633], ["Ga", 0.8008, 0.3603, 0.852], ["Ba", 0.1781, 0.4679, 0.8616], ["Ga", 0.1544, 0.8884, 0.7418], ["O", 0.9952, 0.0051, 0.9637], ["O", 0.1669, 0.8373, 0.6105], ["O", 0.1856, 0.0616, 0.7577], ["O", 0.134, 0.1787, 0.876], ["O", 0.6534, 0.4306, 0.9153], ["Ga", 0.6719, 0.5035, 0.6774], ["Ga", 0.6552, 0.4875, 0.951], ["O", 0.682, 0.7118, 0.7426], ["O", 0.4397, 0.5012, 0.8906], ["Ga", 0.8458, 0.5047, 0.6256], ["O", 0.473, 0.3801, 0.7628], ["O", 0.4468, 0.2488, 0.8641], ["O", 0.8568, 0.983, 0.7188], ["O", 0.8402, 0.9609, 0.8503], ["Ga", 0.847, 0.2811, 0.7872], ["Ga", 0.3279, 0.9875, 0.9503], ["O", 0.0037, 0.5039, 0.9656], ["Ba", 0.6021, 0.4678, 0.8105], ["O", 0.2702, 0.428, 0.7179], ["O", 0.7881, 0.0025, 0.6611], ["O", 0.1314, 0.7758, 0.7753], ["Ga", 0.6335, 0.5204, 0.7451], ["Ga", 0.7488, 0.0251, 0.8748], ["Ba", 0.6711, 0.1886, 0.9253], ["O", 0.6779, 0.849, 0.6096], ["O", 0.3253, 0.383, 0.825], ["O", 0.0207, 0.4923, 0.7861], ["Ga", 0.8334, 0.0167, 0.6243], ["Ga", 0.3098, 0.6141, 0.7265], ["Ga", 0.1644, 0.5068, 0.9499], ["O", 0.1678, 0.6563, 0.7157], ["O", 0.1687, 0.8327, 0.9663], ["O", 0.8157, 0.4723, 0.6628], ["Ba", 0.9659, 0.9621, 0.7905], ["O", 0.1652, 0.3453, 0.9649], ["O", 0.8254, 0.1704, 0.6097], ["O", 0.7904, 0.5405, 0.7655], ["O", 0.3343, 0.1897, 0.6125], ["O", 0.847, 0.6656, 0.6113], ["O", 0.7493, 0.7022, 0.6803], ["O", 0.9896, 0.0045, 0.611], ["O", 0.4811, 0.9793, 0.6113], ["Ba", 0.0426, 0.8791, 0.6549], ["O", 0.3162, 0.9797, 0.9131], ["O", 0.7206, 0.4965, 0.8598], ["O", 0.4476, 0.7667, 0.7038], ["O", 0.4966, 0.3626, 0.6621], ["Ba", 0.6145, 0.1688, 0.6504], ["O", 0.3364, 0.1532, 0.9659], ["Ga", 0.1865, 0.5154, 0.6302], ["Ba", 0.3371, 0.9463, 0.8611], ["Ba", 0.2106, 0.3408, 0.7743], ["O", 0.9423, 0.182, 0.7914], ["O", 0.4974, 0.4939, 0.9648], ["Ba", 0.2671, 0.2584, 0.9241], ["Ga", 0.1684, 0.348, 0.6853], ["O", 0.344, 0.9424, 0.6648], ["O", 0.8215, 0.6504, 0.9643], ["O", 0.7282, 0.2263, 0.7565], ["O", 0.9752, 0.5308, 0.8595], ["O", 0.0028, 0.8206, 0.875], ["O", 0.4935, 0.9976, 0.9654], ["Ba", 0.019, 0.6899, 0.9226], ["Ga", 0.8249, 0.7966, 0.7154], ["O", 0.7395, 0.3131, 0.8157], ["Ga", 0.2249, 0.6728, 0.7892], ["Ga", 0.2792, 0.23, 0.8477], ["O", 0.1846, 0.5541, 0.9136], ["O", 0.9999, 0.8009, 0.717]]}, "structure_after_r2scan": {"lattice_angstrom": [[9.228, 5.328, 0.0], [-9.228, 5.328, 0.0], [0.0, 0.0, 47.586]], "sites_fractional": [["Si", 0.0031, 0.5009, 0.5748], ["Si", 0.1669, 0.8356, 0.5759], ["Si", 0.0004, 0.0022, 0.5761], ["Si", 0.166, 0.3363, 0.5753], ["Si", 0.3358, 0.6681, 0.5742], ["Si", 0.3331, 0.1712, 0.5778], ["Si", 0.5, 0.5025, 0.5764], ["Si", 0.6674, 0.835, 0.5751], ["Si", 0.4966, 0.9971, 0.5763], ["Si", 0.6666, 0.3343, 0.5753], ["Si", 0.8355, 0.6683, 0.5768], ["Si", 0.8315, 0.1693, 0.5753], ["C", 0.1679, 0.6688, 0.5624], ["C", 0.333, 0.0034, 0.5635], ["C", 0.1667, 0.1687, 0.5634], ["C", 0.3341, 0.5012, 0.562], ["C", 0.5009, 0.8344, 0.5621], ["C", 0.5001, 0.3353, 0.5633], ["C", 0.6683, 0.6677, 0.5634], ["C", 0.8342, 0.0027, 0.5624], ["C", 0.6634, 0.1657, 0.563], ["C", 0.8354, 0.5018, 0.5628], ["C", 0.0002, 0.8351, 0.5633], ["C", 0.9991, 0.3341, 0.5622], ["Si", 0.1667, 0.667, 0.5228], ["Si", 0.3333, 0.0012, 0.5235], ["Si", 0.1668, 0.1669, 0.5234], ["Si", 0.3336, 0.5001, 0.5228], ["Si", 0.5002, 0.8336, 0.5228], ["Si", 0.4996, 0.3333, 0.5234], ["Si", 0.667, 0.6665, 0.5234], ["Si", 0.8337, 0.0006, 0.5229], ["Si", 0.6655, 0.166, 0.5231], ["Si", 0.8338, 0.5005, 0.523], ["Si", 0.9999, 0.8336, 0.5233], ["Si", 0.9997, 0.3332, 0.5227], ["C", 0.1667, 0.5, 0.5099], ["C", 0.3333, 0.8333, 0.5099], ["C", 0.1667, 1.0, 0.5099], ["C", 0.3333, 0.3333, 0.5099], ["C", 0.5, 0.6667, 0.5099], ["C", 0.5, 0.1667, 0.5099], ["C", 0.6667, 0.5, 0.5099], ["C", 0.8333, 0.8333, 0.5099], ["C", 0.6667, 1.0, 0.5099], ["C", 0.8333, 0.3333, 0.5099], ["C", 0.0, 0.6667, 0.5099], ["C", 0.0, 0.1667, 0.5099], ["Si", 0.1667, 0.5, 0.4701], ["Si", 0.3333, 0.8333, 0.4701], ["Si", 0.1667, 1.0, 0.4701], ["Si", 0.3333, 0.3333, 0.4701], ["Si", 0.5, 0.6667, 0.4701], ["Si", 0.5, 0.1667, 0.4701], ["Si", 0.6667, 0.5, 0.4701], ["Si", 0.8333, 0.8333, 0.4701], ["Si", 0.6667, 1.0, 0.4701], ["Si", 0.8333, 0.3333, 0.4701], ["Si", 0.0, 0.6667, 0.4701], ["Si", 0.0, 0.1667, 0.4701], ["C", 0.1667, 0.6667, 0.4568], ["C", 0.3333, 0.0, 0.4568], ["C", 0.1667, 0.1667, 0.4568], ["C", 0.3333, 0.5, 0.4568], ["C", 0.5, 0.8333, 0.4568], ["C", 0.5, 0.3333, 0.4568], ["C", 0.6667, 0.6667, 0.4568], ["C", 0.8333, 0.0, 0.4568], ["C", 0.6667, 0.1667, 0.4568], ["C", 0.8333, 0.5, 0.4568], ["C", 0.0, 0.8333, 0.4568], ["C", 0.0, 0.3333, 0.4568], ["Si", 0.1667, 0.6667, 0.4171], ["Si", 0.3333, 0.0, 0.4171], ["Si", 0.1667, 0.1667, 0.4171], ["Si", 0.3333, 0.5, 0.4171], ["Si", 0.5, 0.8333, 0.4171], ["Si", 0.5, 0.3333, 0.4171], ["Si", 0.6667, 0.6667, 0.4171], ["Si", 0.8333, 0.0, 0.4171], ["Si", 0.6667, 0.1667, 0.4171], ["Si", 0.8333, 0.5, 0.4171], ["Si", 0.0, 0.8333, 0.4171], ["Si", 0.0, 0.3333, 0.4171], ["C", 1.0, 0.5, 0.404], ["C", 0.1667, 0.8333, 0.404], ["C", 0.0, 0.0, 0.404], ["C", 0.1667, 0.3333, 0.404], ["C", 0.3333, 0.6667, 0.404], ["C", 0.3333, 0.1667, 0.404], ["C", 0.5, 0.5, 0.404], ["C", 0.6667, 0.8333, 0.404], ["C", 0.5, 1.0, 0.404], ["C", 0.6667, 0.3333, 0.404], ["C", 0.8333, 0.6667, 0.404], ["C", 0.8333, 0.1667, 0.404], ["Si", 1.0, 0.5, 0.3642], ["Si", 0.1667, 0.8333, 0.3642], ["Si", 0.0, 0.0, 0.3642], ["Si", 0.1667, 0.3333, 0.3642], ["Si", 0.3333, 0.6667, 0.3642], ["Si", 0.3333, 0.1667, 0.3642], ["Si", 0.5, 0.5, 0.3642], ["Si", 0.6667, 0.8333, 0.3642], ["Si", 0.5, 1.0, 0.3642], ["Si", 0.6667, 0.3333, 0.3642], ["Si", 0.8333, 0.6667, 0.3642], ["Si", 0.8333, 0.1667, 0.3642], ["C", 0.1667, 0.6667, 0.351], ["C", 0.3333, 0.0, 0.351], ["C", 0.1667, 0.1667, 0.351], ["C", 0.3333, 0.5, 0.351], ["C", 0.5, 0.8333, 0.351], ["C", 0.5, 0.3333, 0.351], ["C", 0.6667, 0.6667, 0.351], ["C", 0.8333, 0.0, 0.351], ["C", 0.6667, 0.1667, 0.351], ["C", 0.8333, 0.5, 0.351], ["C", 0.0, 0.8333, 0.351], ["C", 0.0, 0.3333, 0.351], ["H", 0.1667, 0.6667, 0.3285], ["H", 0.3333, 0.0, 0.3285], ["H", 0.1667, 0.1667, 0.3285], ["H", 0.3333, 0.5, 0.3285], ["H", 0.5, 0.8333, 0.3285], ["H", 0.5, 0.3333, 0.3285], ["H", 0.6667, 0.6667, 0.3285], ["H", 0.8333, 0.0, 0.3285], ["H", 0.6667, 0.1667, 0.3285], ["H", 0.8333, 0.5, 0.3285], ["H", 0.0, 0.8333, 0.3285], ["H", 0.0, 0.3333, 0.3285], ["Si", 0.9981, 0.4985, 0.0002], ["Si", 0.1647, 0.8295, 0.0009], ["Si", 0.0005, 0.9994, 0.9989], ["Si", 0.1655, 0.3326, 0.9998], ["Si", 0.3335, 0.6662, 0.0006], ["Si", 0.3341, 0.1637, 0.0003], ["Si", 0.4971, 0.4974, 0.9997], ["Si", 0.6666, 0.8311, 0.0001], ["Si", 0.5002, 0.9975, 0.0003], ["Si", 0.6659, 0.3304, 0.0015], ["Si", 0.8315, 0.6639, 0.9994], ["Si", 0.8328, 0.165, 0.0], ["C", 0.1656, 0.6644, 0.0136], ["C", 0.3328, 0.9971, 0.0136], ["C", 0.1671, 0.1659, 0.0122], ["C", 0.3325, 0.4984, 0.0131], ["C", 0.5006, 0.8318, 0.0131], ["C", 0.4986, 0.3317, 0.0134], ["C", 0.6651, 0.6639, 0.0128], ["C", 0.834, 0.9986, 0.0131], ["C", 0.6663, 0.1642, 0.0133], ["C", 0.833, 0.4992, 0.0134], ["C", 0.9981, 0.8316, 0.0123], ["C", 0.9989, 0.3319, 0.013], ["Si", 0.1664, 0.6661, 0.053], ["Si", 0.3333, 0.9994, 0.053], ["Si", 0.1665, 0.1666, 0.0525], ["Si", 0.3333, 0.4996, 0.0528], ["Si", 0.5001, 0.833, 0.0528], ["Si", 0.4994, 0.3331, 0.0529], ["Si", 0.6663, 0.666, 0.0527], ["Si", 0.8336, 0.9997, 0.0527], ["Si", 0.6666, 0.166, 0.053], ["Si", 0.8336, 0.5002, 0.053], ["Si", 0.9991, 0.8329, 0.0525], ["Si", 0.9997, 0.333, 0.0528], ["C", 0.1667, 0.5, 0.066], ["C", 0.3333, 0.8333, 0.066], ["C", 0.1667, 1.0, 0.066], ["C", 0.3333, 0.3333, 0.066], ["C", 0.5, 0.6667, 0.066], ["C", 0.5, 0.1667, 0.066], ["C", 0.6667, 0.5, 0.066], ["C", 0.8333, 0.8333, 0.066], ["C", 0.6667, 1.0, 0.066], ["C", 0.8333, 0.3333, 0.066], ["C", 0.0, 0.6667, 0.066], ["C", 0.0, 0.1667, 0.066], ["Si", 0.1667, 0.5, 0.1058], ["Si", 0.3333, 0.8333, 0.1058], ["Si", 0.1667, 1.0, 0.1058], ["Si", 0.3333, 0.3333, 0.1058], ["Si", 0.5, 0.6667, 0.1058], ["Si", 0.5, 0.1667, 0.1058], ["Si", 0.6667, 0.5, 0.1058], ["Si", 0.8333, 0.8333, 0.1058], ["Si", 0.6667, 1.0, 0.1058], ["Si", 0.8333, 0.3333, 0.1058], ["Si", 0.0, 0.6667, 0.1058], ["Si", 0.0, 0.1667, 0.1058], ["C", 0.1667, 0.6667, 0.1191], ["C", 0.3333, 0.0, 0.1191], ["C", 0.1667, 0.1667, 0.1191], ["C", 0.3333, 0.5, 0.1191], ["C", 0.5, 0.8333, 0.1191], ["C", 0.5, 0.3333, 0.1191], ["C", 0.6667, 0.6667, 0.1191], ["C", 0.8333, 0.0, 0.1191], ["C", 0.6667, 0.1667, 0.1191], ["C", 0.8333, 0.5, 0.1191], ["C", 0.0, 0.8333, 0.1191], ["C", 0.0, 0.3333, 0.1191], ["Si", 0.1667, 0.6667, 0.1587], ["Si", 0.3333, 0.0, 0.1587], ["Si", 0.1667, 0.1667, 0.1587], ["Si", 0.3333, 0.5, 0.1587], ["Si", 0.5, 0.8333, 0.1587], ["Si", 0.5, 0.3333, 0.1587], ["Si", 0.6667, 0.6667, 0.1587], ["Si", 0.8333, 0.0, 0.1587], ["Si", 0.6667, 0.1667, 0.1587], ["Si", 0.8333, 0.5, 0.1587], ["Si", 0.0, 0.8333, 0.1587], ["Si", 0.0, 0.3333, 0.1587], ["C", 1.0, 0.5, 0.1719], ["C", 0.1667, 0.8333, 0.1719], ["C", 0.0, 0.0, 0.1719], ["C", 0.1667, 0.3333, 0.1719], ["C", 0.3333, 0.6667, 0.1719], ["C", 0.3333, 0.1667, 0.1719], ["C", 0.5, 0.5, 0.1719], ["C", 0.6667, 0.8333, 0.1719], ["C", 0.5, 1.0, 0.1719], ["C", 0.6667, 0.3333, 0.1719], ["C", 0.8333, 0.6667, 0.1719], ["C", 0.8333, 0.1667, 0.1719], ["Si", 1.0, 0.5, 0.2116], ["Si", 0.1667, 0.8333, 0.2116], ["Si", 0.0, 0.0, 0.2116], ["Si", 0.1667, 0.3333, 0.2116], ["Si", 0.3333, 0.6667, 0.2116], ["Si", 0.3333, 0.1667, 0.2116], ["Si", 0.5, 0.5, 0.2116], ["Si", 0.6667, 0.8333, 0.2116], ["Si", 0.5, 1.0, 0.2116], ["Si", 0.6667, 0.3333, 0.2116], ["Si", 0.8333, 0.6667, 0.2116], ["Si", 0.8333, 0.1667, 0.2116], ["C", 0.1667, 0.6667, 0.2249], ["C", 0.3333, 0.0, 0.2249], ["C", 0.1667, 0.1667, 0.2249], ["C", 0.3333, 0.5, 0.2249], ["C", 0.5, 0.8333, 0.2249], ["C", 0.5, 0.3333, 0.2249], ["C", 0.6667, 0.6667, 0.2249], ["C", 0.8333, 0.0, 0.2249], ["C", 0.6667, 0.1667, 0.2249], ["C", 0.8333, 0.5, 0.2249], ["C", 0.0, 0.8333, 0.2249], ["C", 0.0, 0.3333, 0.2249], ["H", 0.1667, 0.6667, 0.2474], ["H", 0.3333, 0.0, 0.2474], ["H", 0.1667, 0.1667, 0.2474], ["H", 0.3333, 0.5, 0.2474], ["H", 0.5, 0.8333, 0.2474], ["H", 0.5, 0.3333, 0.2474], ["H", 0.6667, 0.6667, 0.2474], ["H", 0.8333, 0.0, 0.2474], ["H", 0.6667, 0.1667, 0.2474], ["H", 0.8333, 0.5, 0.2474], ["H", 0.0, 0.8333, 0.2474], ["H", 0.0, 0.3333, 0.2474], ["O", 0.6658, 0.3336, 0.9673], ["O", 0.5576, 0.8903, 0.8719], ["O", 0.2809, 0.4387, 0.6557], ["Ba", 0.4607, 0.115, 0.7777], ["Ga", 0.9596, 0.5841, 0.7864], ["Ga", 0.3034, 0.792, 0.6926], ["O", 0.9029, 0.6714, 0.8146], ["O", 0.2113, 0.6631, 0.6547], ["Ba", 0.498, 0.723, 0.9212], ["Ba", 0.9027, 0.4327, 0.721], ["Ga", 0.3156, 0.8287, 0.6302], ["O", 0.9692, 0.2737, 0.689], ["O", 0.3288, 0.6606, 0.9662], ["O", 0.474, 0.8968, 0.7904], ["O", 0.4942, 0.5059, 0.6107], ["O", 0.2934, 0.6792, 0.8267], ["O", 0.1705, 0.0283, 0.8325], ["O", 0.3348, 0.6714, 0.6091], ["O", 0.1194, 0.1357, 0.6801], ["Ga", 0.9243, 0.0818, 0.6885], ["Ga", 0.0238, 0.9756, 0.8608], ["O", 0.7872, 0.2025, 0.8749], ["O", 0.6812, 0.3418, 0.6096], ["Ba", 0.5732, 0.7932, 0.8259], ["Ba", 0.6151, 0.9137, 0.7428], ["Ba", 0.545, 0.7025, 0.6542], ["O", 0.0073, 0.4986, 0.6104], ["O", 0.6743, 0.8367, 0.9656], ["O", 0.6409, 0.4084, 0.7127], ["O", 0.8286, 0.1557, 0.9655], ["O", 0.7798, 0.9872, 0.914], ["Ga", 0.5655, 0.4226, 0.8829], ["Ga", 0.9199, 0.6395, 0.8516], ["Ga", 0.8335, 0.9973, 0.9501], ["Ba", 0.3528, 0.1951, 0.7116], ["O", 0.1695, 0.3514, 0.6095], ["O", 0.3397, 0.9306, 0.7232], ["O", 0.3427, 0.6181, 0.7643], ["Ga", 0.3697, 0.348, 0.6326], ["Ga", 0.7983, 0.338, 0.8504], ["Ba", 0.1931, 0.4651, 0.8616], ["Ga", 0.1616, 0.8579, 0.7409], ["O", 0.9967, 0.0041, 0.9641], ["O", 0.1688, 0.8342, 0.6104], ["O", 0.1934, 0.0328, 0.7569], ["O", 0.1356, 0.1609, 0.8763], ["O", 0.6699, 0.4386, 0.9153], ["Ga", 0.6695, 0.4875, 0.6776], ["Ga", 0.658, 0.4866, 0.9512], ["O", 0.6885, 0.6937, 0.7434], ["O", 0.4482, 0.4955, 0.8904], ["Ga", 0.843, 0.4978, 0.6253], ["O", 0.4724, 0.3664, 0.763], ["O", 0.4506, 0.237, 0.8665], ["O", 0.8571, 0.9626, 0.7184], ["O", 0.8416, 0.9413, 0.8525], ["Ga", 0.8308, 0.2433, 0.7859], ["Ga", 0.3283, 0.984, 0.9507], ["O", 0.0044, 0.5019, 0.9655], ["Ba", 0.6076, 0.4563, 0.8102], ["O", 0.2612, 0.4032, 0.7186], ["O", 0.7879, 0.9875, 0.6608], ["O", 0.1392, 0.7447, 0.7746], ["Ga", 0.6369, 0.5007, 0.7453], ["Ga", 0.7552, 0.0144, 0.8764], ["Ba", 0.6691, 0.1829, 0.9256], ["O", 0.676, 0.8453, 0.6094], ["O", 0.3291, 0.3641, 0.8253], ["O", 0.9951, 0.4331, 0.7834], ["Ga", 0.8332, 0.0105, 0.6239], ["Ga", 0.3091, 0.5932, 0.7261], ["Ga", 0.1658, 0.5047, 0.9502], ["O", 0.1674, 0.6341, 0.7146], ["O", 0.1672, 0.8313, 0.9663], ["O", 0.8132, 0.4585, 0.6624], ["Ba", 0.9767, 0.9335, 0.7885], ["O", 0.166, 0.3431, 0.965], ["O", 0.8254, 0.1653, 0.61], ["O", 0.7941, 0.5197, 0.7657], ["O", 0.3317, 0.1842, 0.6123], ["O", 0.8461, 0.661, 0.6116], ["O", 0.7524, 0.6869, 0.6807], ["O", 0.9893, 0.999, 0.6109], ["O", 0.483, 0.9781, 0.6107], ["Ba", 0.0393, 0.8657, 0.6535], ["O", 0.3245, 0.9783, 0.9135], ["O", 0.7256, 0.4824, 0.859], ["O", 0.4463, 0.7398, 0.7024], ["O", 0.4912, 0.3572, 0.6622], ["Ba", 0.6225, 0.1599, 0.6498], ["O", 0.336, 0.1505, 0.9657], ["Ga", 0.1844, 0.5111, 0.6304], ["Ba", 0.3381, 0.9326, 0.8627], ["Ba", 0.2007, 0.3362, 0.7767], ["O", 0.9091, 0.126, 0.7901], ["O", 0.4994, 0.4931, 0.9646], ["Ba", 0.2642, 0.2531, 0.9245], ["Ga", 0.1641, 0.3324, 0.6852], ["O", 0.3576, 0.9344, 0.6643], ["O", 0.8224, 0.6505, 0.9645], ["O", 0.7083, 0.1873, 0.7554], ["O", 0.9763, 0.5041, 0.8562], ["O", 0.01, 0.8016, 0.8738], ["O", 0.4943, 0.9959, 0.9656], ["Ba", 0.0149, 0.6821, 0.9238], ["Ga", 0.8284, 0.7773, 0.7157], ["O", 0.7207, 0.2746, 0.8154], ["Ga", 0.2971, 0.7253, 0.7892], ["Ga", 0.2843, 0.2149, 0.8487], ["O", 0.1867, 0.548, 0.9136], ["O", 0.0005, 0.7776, 0.7177]]}, "definitions": "The barrier for holes is the channel's valence edge less the insulator's, and that for electrons is the insulator's conduction edge less the channel's. By our own rule, the glass's valence edge passes over one filled level for every 20 anions, which in oxides usually puts it 0.2 to 0.7 eV under the highest, and with nitrogen can put it further. Its conduction edge passes over up to as many empty levels that are spread over fewer than ten atoms.", "run_times": ["r²SCAN and HSE06 on the channel's crystal (8 atoms): 8 s on 16 vCPUs (Intel Xeon).", "melt, quench and vibrations of the glass with PET-MAD, 6 runs (108 atoms): 1,372 to 1,955 s each on 4 vCPUs (AMD EPYC).", "r²SCAN relaxation of the glass in the DFT code, 6 runs (108 atoms): 368 to 705 s each on 16 vCPUs (Intel Xeon).", "levels of the glass in the DFT code, once with HSE06 and twice with dielectric-dependent PBE0, 6 runs (108 atoms): 578 to 1,204 s each on 16 vCPUs (Intel Xeon).", "melt and quench of the insulator on the channel with PET-MAD, 10 runs (279 atoms): 1,288 to 1,830 s each on 16 vCPUs (AMD EPYC).", "r²SCAN relaxation of the stack in the DFT code, 10 runs (375 atoms): 251 to 563 s each on 16 vCPUs (Intel Xeon)."]}